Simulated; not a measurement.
{"property": "capture of carriers at a defect's level", "host": "zinc-blende GaAs", "formula": "GaAs", "space_group": "F-43m", "defect": "Be on a site of Ga next to a vacancy of As", "symbol": "Be_Ga–v_As", "level": "(-1/-2)", "series": ["Capture at the levels of Be_Ga–v_As in zinc-blende GaAs", "Capture at the (-1/-2) level of Be_Ga in zinc-blende GaAs, alone and with a neighbouring defect", "Capture at the (-1/-2) level of v_As in zinc-blende GaAs, alone and with a neighbouring defect"], "method": "Every value is calculated by DFT, and not measured, in our plane-wave PAW DFT code. Each is under its method's name: the screened hybrid HSE06; DD-r²SCAN, which is r²SCAN with a share of 1/ε∞ = 0.086 of unscreened exact exchange; the middle-range hybrid HISS; or plain r²SCAN, whose gap is too narrow. The cell has 216 sites, on r²SCAN's lattice, with one mean-value k-point and smooth cutoffs centred on 300 eV (HSE06 and HISS) and 360 eV (DD-r²SCAN and r²SCAN). The defect's runs and the band edges take large frozen cores for As. Each charge's start came from a search of many sites, shapes and spins in r²SCAN and HSE06, on an earlier build. HSE06 relaxed those starts. To find two states that a downhill path joins, one charge's structure is then given the other charge and relaxed. Each method relaxed both states at those spins, and followed each along the line through the minima, with closed shells kept unpolarised. Lower electronic states were searched for at both minima's structures, and not at the other points. The points take a looser SCF tolerance than the default, which moved a test's energy by under 0.2 meV. Where the carrier leaves its orbital on the defect, the difference of the two curves is extended as a straight line. Levels have Kumagai and Oba's correction (Phys. Rev. B 89, 195205), and count from that method's own band edges. The ions beyond the cell are added, as a second vibration that a point charge displaces, to the relaxation energies, Huang–Rhys factors, light, barriers and cross-sections. Cross-sections follow Alkauskas, Yan and Van de Walle (Phys. Rev. B 90, 075202), on each method's anharmonic curves. All take HSE06's electron–phonon coupling with the bands within 26 meV of the edge, uncorrected for the cell's charge, and a point charge's Sommerfeld factor at HSE06's harmonic mean mass. That analysis is by our own code. There is no spin–orbit coupling, dispersion term, vibrational entropy or narrowing of the gap by vibrations.", "lab_check": {"result": "This kind missed most of the marks that were set before it was compared with measurements. Only its levels passed. The figures are HSE06's, mostly for Si, Ge and GaN, and no gate oxide or silicon nitride was checked.", "levels": "Passed in HSE06 and DD-r²SCAN, and missed in the other two. 55 of 57 were found, and missed by 0.13 eV on average (10% of the gap), and by up to 0.67. DD-r²SCAN's missed by 0.13, HISS's by 0.18 and r²SCAN's by 0.28. Differences within a host missed by 0.14 eV, which is 90% of their mean size, though those over 0.2 eV had the right sign in 93% of pairs. The only three in oxides (Ga₂O₃ and ZnO) were all about 0.4 eV too shallow (34 to 71% of their depth). HSE06's gaps of GaN and AlN are 8% too narrow, and the other hybrids' 5 to 16% too wide. Oxides' gaps may be further off.", "relaxation_energies": "Missed. 20 were too large by 0.17 eV on average (53% of the measured mean), as an offset and not a factor, and the other hybrids' were larger still. In GaN about 0.07 eV of that comes from how the measured ones are defined. Changes within a host were good to 28%, and those over 0.1 eV had the right sign in 96% of pairs. Ten phonon energies were 37% too low, largely as they leave out the ions beyond the cell.", "light": "Missed. All 16 energies were too low, by 0.45 eV on average (17%; DD-r²SCAN's missed by 12% and HISS's by 11%) and by up to 1.3 in ZnO, though changes over 0.2 eV within a host all had the right sign. Ten widths in GaN were within 11% on average, but their order was unreliable.", "cross_sections": "Missed badly. 30 of 44 got a value. The 16 that release under three times their relaxation energy were off by a median factor of 10, and by up to 10⁵. The other 14 were off by a median factor of about 6,000, and by up to 10¹⁰ or more, nearly all too low, as were all 7 at attractive centres.", "barriers": "Missed. The cross-sections' own had a value for only 11, which missed by 0.02 eV on average, or as much as their size. Of the 16 classical barriers on the curves, 8 were under 0.1 eV, and the rest were 0.12 to 2.3 eV. So a high barrier or a small cross-section here doesn't show that the real capture is slow."}, "known_error": "A random sample, of 69 levels of 25 defects, was repeated in HSE06 in a cell about twice as large, at one k-point. In gaps over 2 eV the levels moved by 0.3% of the gap on average, the relaxation energies by 1.5% of their mean and the barriers by 5% of theirs. In narrower gaps those were 1.3%, 7% and 27%, the last mostly in a few cases. Cross-sections typically moved under twofold, but at worst by over 10⁵ (in Ge). By the later, fuller set of those repeats, about one in nine distances between the minima, and one in seven Huang–Rhys factors, moved by 10% or more. Searching 26 crossings in all coordinates changed their barriers by about 20% of their mean, and lowered 5 by over 0.1 eV. In a small cell, VASP's HSE06 repeated 172 sums of the two relaxation energies to 0.3% of their mean in the wider gaps, and to 0.5% in the narrower. In one more it ended in another electronic state, and was 55% higher. A barrier that rests on an extended curve is rough. Searching 61 defects again, with three times the random moves, found a lower state at 7 of their 183 stable charges (4%).", "definitions": "Q is the mass-weighted distance along the straight line from the higher charge's minimum (x = 0) to the lower's (x = 1). A charge's relaxation energy is its energy at the other's structure above its own minimum. Its phonon energy is from the cell's curvature along Q about that minimum, and its Huang–Rhys factor counts the phonons in its relaxation. A barrier on the curves is the least classical energy at which the two states meet, with the carrier at its band's edge. Tunnelling or a crossing off the line can make a real activation energy far lower, and a repulsive centre's field adds to it. Marcus's is (released − λ)²/4λ, for the mean relaxation energy λ, where the two are within twofold. A capture is inverted if it releases more than the final charge's relaxation energy. Light's energies are vertical ones, between the level and that band's edge. They're given where they lie in the gap and both charges keep the carrier on the defect, and don't show that it glows. A width is at half height, for a Gaussian. It takes one vibration along the line for all those in the cell, and so is narrower than they would give wherever soft and stiff ones both take part. A cross-section is for direct capture by many phonons alone, into one final structure, and is the coefficient over √(3kT/m), with the density-of-states mass. It leaves out capture through excited or hydrogen-like states, other vibrations, Auger capture and light, so a real one can be far larger. The carrier is taken to be in its band, though many oxides trap holes by themselves. A host's atom between the sites, with an empty site beside it, has sometimes just swung aside by about 1 Å, with its bonds whole. A small v is a vacancy.", "notes_with_values_in_HSE06_unless_they_name_another_method": ["Some of these results are doubtful; see the notes after them."], "band_gap_eV": {"HSE06": 1.35, "DD-r²SCAN": 1.35, "HISS": 1.72, "r²SCAN": 0.96}, "level_above_valence_band_eV": {"HSE06": 1.09, "DD-r²SCAN": 1.1, "HISS": 1.34, "r²SCAN": 0.86}, "distance_between_the_minima_u½Å": {"HSE06": 8.26, "DD-r²SCAN": 8.5, "HISS": 9.47, "r²SCAN": 8.13}, "longest_move_of_an_atom_Å": {"HSE06": 0.71, "DD-r²SCAN": 0.75, "HISS": 0.89, "r²SCAN": 0.71}, "part_of_each_relaxation_energy_from_ions_beyond_the_cell_eV": 0.01, "states": [{"charge": -1, "net_spin_μB": 1, "structure_in_HSE06": "One Be lies 0.51 Å from a 4-fold site of Ga, with 3 As at 2.20 to 2.21 Å. A 4-fold site of As is empty, 2.96 Å from the Be. Of the host's other atoms, these have drawn together: Ga–Ga from 4.01 to 2.84 Å.", "relaxation_energy_eV": {"HSE06": 0.38, "DD-r²SCAN": 0.41, "HISS": 0.58, "r²SCAN": 0.34}, "phonon_energy_meV": {"HSE06": 8, "DD-r²SCAN": 9, "HISS": 10, "r²SCAN": 8}, "Huang_Rhys_factor": {"HSE06": 44.0, "DD-r²SCAN": 45.0, "HISS": 54.0, "r²SCAN": 41.0}}, {"charge": -2, "net_spin_μB": 0, "structure_in_HSE06": "One Ga lies between the sites, with 3 As at 2.58 to 2.92 Å and 2 Ga at 2.63 to 2.64 Å. One Be lies 0.52 Å from a 4-fold site of Ga, with 3 As at 2.21 Å. A 4-fold site of As is empty, 1.38 Å from the Ga and 2.97 Å from the Be. A 4-fold site of Ga is empty, 1.20 Å from the Ga and 4.44 Å from the Be. The two empty sites are 2.45 Å apart. Those two atoms are 3.95 Å apart.", "relaxation_energy_eV": {"HSE06": 0.49, "DD-r²SCAN": 0.52, "HISS": 0.59, "r²SCAN": 0.46}, "phonon_energy_meV": {"HSE06": 13, "DD-r²SCAN": 13, "HISS": 14, "r²SCAN": 13}, "Huang_Rhys_factor": {"HSE06": 36.0, "DD-r²SCAN": 38.0, "HISS": 41.0, "r²SCAN": 35.0}}], "electron_capture": {"reaction": "Be_Ga–v_As(-1) + e⁻ → Be_Ga–v_As(-2)", "centre": "repulsive", "energy_released_eV": {"HSE06": 0.26, "DD-r²SCAN": 0.25, "HISS": 0.38, "r²SCAN": 0.1}, "barrier_on_the_curves_eV": {"HSE06": 0.05, "DD-r²SCAN": 0.06, "HISS": 0.07, "r²SCAN": 0.09}, "Marcus's_barrier_eV": {"HSE06": 0.02, "DD-r²SCAN": 0.02, "HISS": 0.02, "r²SCAN": 0.06}, "absorbed_light_that_frees_the_carrier_eV": {"HSE06": 0.64, "DD-r²SCAN": 0.66, "HISS": 0.95, "r²SCAN": 0.44}, "direct_multiphonon_cross_section_at_300_K_cm²": {"HSE06": 1.9e-16, "DD-r²SCAN": 1.1e-16, "HISS": 2.3e-16, "r²SCAN": 2.2e-17}, "its_range_among_the_hybrids_in_decades": 0.3, "in_HSE06": {"coupling_eV_per_u½Å": 0.0079, "coupling_taken_at": "Be_Ga–v_As(-2)", "Sommerfeld_factor_at_300_K": 0.24, "coefficient_at_300_K_cm³_per_s": 9.2e-09, "cross_section_cm²": {"150 K": 3.3e-17, "450 K": 3.1e-16}, "its_activation_energy_near_300_K_eV": 0.04}}, "hole_capture": {"reaction": "Be_Ga–v_As(-2) + h⁺ → Be_Ga–v_As(-1)", "centre": "attractive", "energy_released_eV": {"HSE06": 1.09, "DD-r²SCAN": 1.1, "HISS": 1.34, "r²SCAN": 0.86}, "barrier_rests_on_an_extended_curve_in": "HSE06 and r²SCAN", "barrier_on_the_curves_eV": {"HSE06": 2.41, "DD-r²SCAN": "not found, as too few points count", "HISS": "not found, as too few points count", "r²SCAN": "0.7 to 1.4, by where the extension begins"}, "Marcus's_barrier_eV": {"HSE06": 0.24, "DD-r²SCAN": 0.22, "HISS": 0.25, "r²SCAN": 0.13}, "emitted_light_eV": {"HSE06": 0.71, "DD-r²SCAN": 0.69, "HISS": 0.77, "r²SCAN": 0.52}, "its_width_at_0_K_eV": {"HSE06": 0.12, "DD-r²SCAN": 0.12, "HISS": 0.13, "r²SCAN": 0.11}, "doubts_on_the_cross_section": "An attractive centre often captures much faster through its hydrogen-like states.", "direct_multiphonon_cross_section_at_300_K_cm²": {"HSE06": "under 1e-24"}, "in_HSE06": {"coupling_eV_per_u½Å": 0.0052, "coupling_taken_at": "Be_Ga–v_As(-1)", "Sommerfeld_factor_at_300_K": 8.7}}, "agreement_between_methods": {"the_level_lies": {"in the gap's upper half": "HSE06, DD-r²SCAN, HISS and r²SCAN"}, "the_electron's_capture_is": {"not inverted": "HSE06, DD-r²SCAN, HISS and r²SCAN"}, "the_hole's_capture_is": {"inverted": "HSE06, DD-r²SCAN, HISS and r²SCAN"}, "range_of_λ_among_the_hybrids_as_percent_of_its_mean": 30}, "atoms_in_HSE06": {"orbital_that_takes_the_carrier": "By Löwdin's projections at x = 0.5 and one k-point, which can make like atoms differ, it has 28% on Ga3 (mostly p), 10% on Ga2 (mostly s) and 8% on Ga1 (mostly p), and 15% on the half of the atoms that is furthest from the defect.", "bonds_and_near_distances_that_change_most_Å_from_-1_to_-2": ["Ga3–Ga1 3.534 → 2.634", "As5–Ga1 2.518 → 2.916", "As4–Ga1 2.640 → 2.892", "Ga1–Be1 4.171 → 3.947", "Ga3–Ga2 3.537 → 3.761", "Ga2–Ga1 2.840 → 2.641", "Ga3–As7 2.490 → 2.599", "Ga2–Be1 4.171 → 4.270", "As6–Ga1 2.505 → 2.576"], "shortest_distances_between_a_vacancy's_neighbours_Å": ["Ga–Ga 2.84 → 2.64 (4.01 in the perfect crystal)", "Ga–Ga 3.53 → 2.63 (4.01 in the perfect crystal)", "Ga–Ga 3.54 → 3.76 (4.01 in the perfect crystal)", "Ga–Be 4.17 → 3.95 (4.01 in the perfect crystal)", "Ga–Be 4.17 → 4.27 (4.01 in the perfect crystal)", "Ga–Be 4.30 → 4.28 (4.01 in the perfect crystal)"], "columns": "atom | place at x = 0, in Å from the defect's middle | move to x = 1, in Å | moments at x = 0 and 1, in μB | Bader charges likewise", "nearest_atoms": ["Be1 | -0.85 0.85 0.86 | -0.01 0.01 0.00 | 0.00 0.00 | 1.56 1.56", "Ga1 | -0.14 -1.87 -2.22 | 0.55 0.08 0.44 | 0.05 0.00 | 0.56 0.48", "Ga2 | 1.87 0.14 -2.22 | 0.03 0.18 -0.13 | 0.05 0.00 | 0.56 0.52", "As1 | 0.77 1.91 1.92 | -0.01 0.01 -0.01 | 0.00 0.00 | -1.14 -1.15", "As2 | -1.91 -0.77 1.92 | 0.00 -0.02 -0.01 | 0.00 0.00 | -1.14 -1.15", "As3 | -1.91 1.91 -0.77 | 0.00 0.00 -0.02 | 0.00 0.00 | -1.14 -1.15", "Ga3 | 2.17 -2.17 0.44 | -0.25 -0.17 -0.13 | 0.36 0.00 | 0.53 0.51", "As4 | -1.78 -3.48 -0.91 | 0.01 -0.01 0.00 | 0.00 0.00 | -0.78 -0.75", "As5 | -1.93 -0.83 -3.66 | 0.15 -0.09 0.15 | 0.03 0.00 | -0.81 -0.75", "As6 | 0.89 -3.64 -3.67 | 0.04 0.07 0.10 | 0.00 0.00 | -0.81 -0.80", "As7 | 3.65 -0.87 1.96 | -0.15 -0.07 -0.14 | 0.06 0.00 | -0.81 -0.80"]}, "curves_in_HSE06": {"columns": "x | Q in u½Å | the cell's energy in eV above its own minimum, of Be_Ga–v_As(-1) | of Be_Ga–v_As(-2). Brackets mark a point that the curve leaves out, as one charge's electrons are changing their state there or before it, and a dash one that wasn't obtained.", "points": ["-1.57 | -13.00 | 2.605 | 3.303", "-1.20 | -9.93 | 1.420 | 2.047", "-0.85 | -6.99 | 0.640 | 1.214", "-0.42 | -3.50 | 0.136 | 0.678", "0.00 | 0.00 | 0.000 | 0.476", "0.17 | 1.38 | 0.014 | 0.404", "0.33 | 2.75 | 0.048 | 0.313", "0.50 | 4.13 | 0.095 | 0.211", "0.67 | 5.50 | 0.156 | 0.112", "0.83 | 6.88 | 0.240 | 0.034", "1.00 | 8.26 | 0.364 | 0.000", "1.36 | 11.22 | 0.905 | 0.259", "1.52 | 12.57 | 1.377 | 0.642", "1.72 | 14.18 | (2.257) | 1.451", "1.90 | 15.67 | (3.494) | 2.652"]}, "host_crystal": {"primitive_cell_Å": ["2.8340 -2.8341 0.0000", "-2.8340 0.0000 -2.8340", "2.8340 2.8341 0.0000"], "supercell_matrix": [[3, 6, 3], [3, 0, 3], [3, 0, -3]], "nearest_image_Å": 17, "means_over_directions_in_r²SCAN": {"optical_permittivity": 11.67, "static_permittivity": 13.6, "mean_longitudinal_optical_phonon_meV": 36}, "masses_of_one_band_and_valley_in_HSE06": {"electron": {"density_of_states": 0.061, "harmonic_mean": 0.061}, "hole": {"density_of_states": 0.58, "harmonic_mean": 0.13}}}, "notes_on_the_results": {"notes_with_values_in_HSE06_unless_they_name_another_method": ["Be_Ga–v_As(-1) is never the lowest charge (a negative U), by at least 0.03 eV: 0 and -2 are equal at 1.11 eV from the valence band's edge.", "In the search for starts this pair at -2 lay above its separated parts at every Fermi level, so there it isn't bound, and would last only while they can't move.", "In HSE06, DD-r²SCAN, HISS and r²SCAN an atom moves by over 0.6 Å, so one straight vibration describes the change only roughly.", "In DD-r²SCAN and HISS the carrier moves to other atoms on the way to the valence band, and the curves follow it. Its first orbital might give a lower barrier.", "In r²SCAN the range of the hole's barrier includes an extension from a point at which two orbitals seem to mix, which tends to be too high.", "In this host bonds that should be equal can come out slightly unequal. "]}, "run_times": ["HSE06 relaxation and search for lower electronic states in our DFT code, 3 runs (215 atoms): 25 to 40 s each on one H100.", "HSE06 in our DFT code: both charges' relaxations, the points of both curves, and the searches for lower electronic states (215 atoms): 272 s on one H100.", "HSE06 relaxation of the perfect supercell, and band edges in the primitive cell, in our DFT code (216 atoms): 13 s on one H200.", "HSE06 electron–phonon couplings with the band edges in our DFT code (215 atoms): 173 s on one H100.", "DD-r²SCAN in our DFT code: both charges' relaxations, the points of both curves, and the searches for lower electronic states (215 atoms): 387 s on one H100.", "DD-r²SCAN relaxation of the perfect supercell, and band edges in the primitive cell, in our DFT code (216 atoms): 17 s on one H100.", "HISS in our DFT code: both charges' relaxations, the points of both curves, and the searches for lower electronic states (215 atoms): 403 s on one H100.", "HISS relaxation of the perfect supercell, and band edges in the primitive cell, in our DFT code (216 atoms): 24 s on one H100.", "r²SCAN in our DFT code: both charges' relaxations, the points of both curves, and the searches for lower electronic states (215 atoms): 2,226 s on 32 vCPUs (AMD EPYC 9755).", "r²SCAN relaxation of the perfect supercell, and band edges in the primitive cell, in our DFT code (216 atoms): 34 s on 32 vCPUs (AMD EPYC)."]}